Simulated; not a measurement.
{"formula": "FeTe2", "space_group": "Pnnm", "property": "relaxed structure and ground state", "method": {"name": "vdW-DF2", "program": "VASP 6.6.1", "in_general": "The crystal is relaxed with density functional theory in VASP, a plane-wave PAW code, using vdW-DF2, a nonlocal van der Waals functional, with spin. DFT starts from a learned potential's guess (PET-MAD or PET-OMat) where that lies near the starting structure, and from the starting structure too where the guess goes far. A few collinear magnetic orders are tried wherever a moment survives, and the relaxation keeps the starting symmetry unless such an order lowers it. All this is at 0 K, for perfectly ordered crystals, without zero-point energy, spin–orbit coupling or a Hubbard U. VASP gives the energies, forces and stresses, and our own optimiser moves the atoms and the cell, with the stress corrected for the finite cutoff.", "caveats": ["Spin–orbit coupling, which is left out, may narrow or close this gap. In our tests on 257 tellurides, pooled over methods from PBE and r²SCAN to hybrids and G₀W₀, it took 0.2 eV off the gap in the median, and up to 0.6."]}, "structure": {"cell": {"a": 5.501, "b": 6.531, "c": 4.04}, "sites": [["Fe", "2a", 0, 0, 0], ["Te", "4g", 0.2255, 0.3624, 0]], "relaxed_in": "vdW-DF2", "starting_structure": "a calculated one from the Materials Project", "before_relaxation": {"space_group": "Pnnm", "cell": {"a": 5.244, "b": 6.243, "c": 3.874}, "sites": [["Fe", "2a", 0, 0, 0], ["Te", "4g", 0.2243, 0.3628, 0]]}}, "values": {"volume_Å3_per_atom": 24.2, "density_g_per_cm3": 7.12, "formation_energy_eV_per_atom": -0.011, "band_gap_eV": 0.11, "least_direct_gap_eV": 0.6, "magnetic_order": "none"}, "notes_on_the_results": {"notes": ["Relaxed FeTe₂: space group Pnnm, 6 atoms in the primitive cell, 24.20 Å³ per atom, 7.12 g/cm³", "Neighbours: Fe has 6 Te (2 at 2.67 and 4 at 2.68 Å) [FeTe₆ octahedron, angles 82 to 98°]. Te has 3 Fe (1 at 2.67 and 2 at 2.68 Å) and 1 Te at 3.06 Å.", "Formation energy: −0.011 eV per atom, from ferromagnetic bcc Fe (space group Im-3m) and trigonal Te (space group P3_121).", "Magnetism: no moments. No lower state came from starting with parallel or opposed spins.", "Band gap (vdW-DF2): 0.11 eV, indirect, from a point near k = (0.29, 0, 0) to the zone-boundary point k = (0, 0.5, 0.5). The least direct gap is 0.60 eV, at a point near k = (0, 0.22, 0). Spin–orbit coupling, which is left out, may narrow or close this gap. In our tests on 257 tellurides, pooled over methods from PBE and r²SCAN to hybrids and G₀W₀, it took 0.2 eV off the gap in the median, and up to 0.6. Here k is in the reciprocal axes of the conventional cell."]}, "run_times": {"this_calculation": ["The learned potential PET-OMat, first guess at the structure, which DFT may not use (6 atoms): 9 s on 4 vCPUs (AMD EPYC).", "VASP, vdW-DF2 single point, 13 runs: from 17 s (6 atoms, 60 k-points, light settings) to 5.0 min (6 atoms, 144 k-points, spin-polarised, light settings) on 16 vCPUs, summing to 27 min.", "The learned potential PET-OMat, finite-difference Hessian to precondition DFT's relaxation (6 atoms): 11 s on 4 vCPUs (Intel Xeon).", "VASP, vdW-DF2 relaxation (6 atoms, 144 k-points, 4 steps): 1.9 min on 16 vCPUs (AMD EPYC).", "VASP, vdW-DF2 single point with band energies (6 atoms, 144 k-points, bands at 244 k-points): 1.7 min on 16 vCPUs (Intel Xeon).", "Together these used 8.1 vCPU-hours."]}}